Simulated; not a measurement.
{"formula": "CeB2C2", "space_group": "P4/mbm", "property": "magnetic ground state among collinear orders", "method": {"name": "r²SCAN", "program": "dft", "known_error": "On compounds of Ce, Yb and the actinides in our tests, it told rightly whether a magnet has a net moment or is an antiferromagnet in 29 of 41, and gave moments to 30 of 43 that have no magnetic order."}, "notes": ["The moments are spins alone, and a site's is that within a sphere whose radius is about 0.4 of its atom's shortest bond.", "r²SCAN leaves the 4f electron of trivalent Ce at the Fermi level, which can make an insulator a metal. A partly filled 4f shell has several states in r²SCAN, and a calculation can end in one that is up to 0.1 eV per atom above the lowest.", "r²SCAN can give a metal moments that are too large, or that the real one lacks, and can choose the wrong order.", "The moment on Ce is the spin alone, without the orbital moment, which opposes the spin and is usually larger."], "caution": "Some of these results are doubtful; see the notes after them.", "structure": {"cell": {"a": 5.375, "c": 3.84}, "sites": [["Ce", "2a", 0, 0, 0], ["B", "4h", 0.1372, 0.6372, 0.5], ["C", "4h", 0.3385, 0.8385, 0.5]], "relaxed_in": "r²SCAN", "starting_structure": "a measured one from the Crystallography Open Database"}, "values": {"magnetic_order": "antiferromagnetic", "kind_of_order_is_decided_in_this_method": false, "net_moment_μB_per_formula_unit": 0.0, "site_moments_μB": {"Ce": [0.86, -0.86]}, "list_of_orders_from_another_structure_or_filling": [{"order": "spins opposed in half of the Ce–Ce pairs at 3.80 Å and half of the other Ce–Ce pairs at 5.37 Å", "energy_meV_per_magnetic_atom": -7.1}, {"order": "the ground state's order (spins opposed in 2/3 of the Ce–Ce pairs at 3.80 Å and none of the other Ce–Ce pairs at 5.37 Å)", "energy_meV_per_magnetic_atom": -7.1}, {"order": "spins opposed in 1/3 of the Ce–Ce pairs at 3.80 Å and half of the other Ce–Ce pairs at 5.37 Å", "energy_meV_per_magnetic_atom": -3.0}, {"order": "parallel spins", "energy_meV_per_magnetic_atom": 0}, {"order": "spins opposed in all of the Ce–Ce pairs at 3.80 Å and none of the other Ce–Ce pairs at 5.37 Å", "energy_meV_per_magnetic_atom": 34}]}, "measured": ["The measured magnetic order is antiferromagnetic, sinusoidally modulated, k = (0.167, 0.167, 0.114), at 4.7 K, by neutron diffraction, on a powder (Nakanowatari et al., arXiv:0710.1698, 2007).", "A real order can be non-collinear, or repeat over a longer distance than any of the few arrangements that are calculated."], "ground_state": {"method": "r²SCAN", "program": "dft", "energy_above_hull_meV_per_atom": 0}, "notes_on_the_results": {"notes": ["By their coarse meshes of k-points, the list's energies can be several meV off.", "The runs in the list of orders had another structure, spin state or filling of the orbitals than the ground state, so their energies don't measure the coupling of its spins.", "The magnetic order is undecided, since the lowest states are too close to rank with confidence. One of them has a net moment of 1.0 μB per formula unit, and the values are for another. Spins are opposed in all of the Ce–Ce pairs at 3.80 Å and in none at 3.84 Å. The spins form alternating (100) layers, 2.7 Å apart.", "This is the lowest state found from ten collinear starts. The list's distances and energies, per Ce, are from rougher runs with fewer k-points, on the structure to which parallel spins first relaxed. With the two compared states relaxed and with the full k-points, this state lies 0.9 meV per Ce below parallel spins. The order that is lowest in the list ends 7.4 meV per Ce above this one. The list leaves out further states, from −1.6 up.", "Parallel spins gain 21 meV per Ce by a distortion that changes the crystal's symmetry, to which an opposed order led, and the comparison allows for that. Much of that gain may come from another filling of the f orbitals, and not from the atoms' moves."]}}